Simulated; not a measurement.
{"formula": "BaB2Se4", "space_group": "I4/m", "property": "refractive index and optical absorption", "method": {"name": "r²SCAN by independent particles, moved to HSE06's gap, without excitons, local fields, phonons or spin–orbit coupling", "program": "dft", "known_error": "In our tests on 54 crystals with direct gaps over 1.2 eV, it missed the refractive index measured below the gap by 3% on average, while Abbe numbers were about a quarter too high, and absorption near the edge was often only half the measured."}, "notes": ["The onsets share the error of HSE06's gap. In our tests on 150 semiconductors to which it gave 1 to 4 eV, HSE06 missed the measured gap by 0.3 eV on average, and was up to about 1 eV too narrow in ionic ones.", "Coordinates of k are in the reciprocal axes of the conventional cell.", "The remaining notes are on the crystal's structure and ground state.", "The crystal lies 56 meV per atom above another structure of this formula, one built by analogy with a form of BaB₂S₄, in space group Cc.", "The gap in r²SCAN is typically 20 to 30% too narrow, by our tests."], "caution": "Some of these results are doubtful; see the notes after them.", "structure": {"cell": {"a": 7.888, "c": 5.415}, "sites": [["Ba", "2a", 0, 0, 0], ["B", "4d", 0, 0.5, 0.25], ["Se", "8h", 0.1647, 0.3882, 0]], "relaxed_in": "r²SCAN", "starting_structure": "a calculated one from the Alexandria database"}, "values": {"refractive_index_at_long_wavelengths": 2.35, "electronic_permittivity": 5.52, "refractive_index_at_589_nm": 2.47, "refractive_index_at_589_nm_by_polarisation": {"across c": 2.4, "along c": 2.59}, "birefringence_at_long_wavelengths": 0.156, "birefringence_at_589_nm": 0.183, "abbe_number": 15, "onset_of_direct_absorption_at_1_per_μm_eV": 3.27, "onset_above_band_gap_eV": 0.11, "onset_of_direct_absorption_at_10_per_μm_eV": 3.68, "direct_absorption_at_589_nm_per_μm": 0, "efficiency_of_an_ideal_solar_cell_0.5_μm_thick_by_direct_absorption_percent": 2.3}, "ground_state": {"method": "r²SCAN", "program": "dft", "energy_above_hull_meV_per_atom": 56, "magnetic_order": "none"}, "notes_on_the_results": {"notes": ["Every transition is moved up by 0.56 eV, which makes the least direct gap 3.25 eV, as in HSE06. The band gap in HSE06 is 3.16 eV, and without phonons nothing is absorbed between the two.", "The transition across r²SCAN's least direct gap, at a point near k = (0.37, 0.61, 0.03), is weak: its Kane energy 2|p|²/m is 0.24 eV, as a mean over polarisations (0.01 across c and 0.68 along c). The first transition at that point whose mean Kane energy is 1 eV or more lies 1.68 eV higher.", "The polarisations' onsets lie close together: their spread, from where one reaches 1 per μm to where all do, is 0.08 eV.", "Up to 10 eV, the mean ε₂, smoothed by 0.1 eV, has peaks of 3.5 at 4.3 eV, 6.8 at 5.1 eV and 9.5 at 7.4 eV.", "Sunlight (AM1.5G) offers 1.2 mA/cm² above the band gap of 3.16 eV, of which a film 500 nm thick on a mirror, with no reflection at its front, absorbs 0.9 by direct transitions. With only the radiative loss of a perfect absorber with that gap, a film's efficiency would be 2.3%.", "Spin–orbit coupling, which is left out, narrows the band gap by 0.09 eV, and may move the onsets by as much."]}, "run_times": {"this_property": ["HSE06 single point with band energies (7 atoms, 81 k-points, bands at 10 k-points): 11 s on 16 vCPUs (AMD EPYC).", "r²SCAN single point with independent-particle optics (7 atoms, 96 k-points, 48-point k-mesh for the optics, 77 bands, k·p interpolation between the k-points): 29 s on 4 vCPUs (AMD EPYC).", "r²SCAN single point with independent-particle optics (7 atoms, 96 k-points, 1 k-point for the optics, 20 empty bands): 8 s on 4 vCPUs (AMD EPYC).", "Together these used 5.4 vCPU-minutes."]}}